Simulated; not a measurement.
{"formula": "SrNbF6", "space_group": "R-3m", "property": "relaxed structure and formation energy", "method": {"name": "r²SCAN", "program": "dft", "known_error": "On oxides and halides in our tests, it missed measured formation enthalpies by 0.07 eV per atom and volumes by 1% on average. Its competing phases and elements may have used any of our builds. Put on one zero, their energies agreed within 0.13 meV per atom in nine of ten, but about one magnetic run in fifty ended in another state."}, "notes": ["A learned potential took the relaxation's first steps, and DFT finished it. No distortion of lower symmetry was looked for, except any that an order of spins or orbitals brings, so the crystal may be unstable against one.", "The hull is built from a list of measured and predicted phases of these elements, in the same method. Most of those were relaxed by a learned potential and then loosely by DFT, which in a few left the potential's cell as it was.", "In our tests the cohesive energies of 22 transition metals missed by 0.4 eV per atom on average, and a compound carries its elements' errors in proportion.", "The formation energy is relative to fcc Sr (ferromagnetic in r²SCAN, unlike the real metal; the moments lower that metal by about 8 meV per Sr atom), bcc Nb and F₂ molecules.", "r²SCAN can choose the wrong magnetic order, or give one to a crystal that really has none."], "caution": "Some of these results are doubtful; see the notes after them.", "structure": {"cell": {"a": 6.337, "c": 14.621}, "sites": [["Sr", "3a", 0, 0, 0], ["Nb", "3b", 0, 0, 0.5], ["F", "18h", 0.1524, 0.8476, 0.5728]], "relaxed_in": "r²SCAN", "before_relaxation": {"source": "a calculated one from the Open Quantum Materials Database", "space_group": "Fm-3m", "cell": {"a": 8.625}, "sites": [["Sr", "4a", 0, 0, 0], ["Nb", "4b", 0.5, 0.5, 0.5], ["F", "24e", 0.2699, 0, 0]]}}, "values": {"formation_energy_eV_per_atom": -3.62, "energy_above_hull_meV_per_atom": 62, "cohesive_energy_eV_per_atom": 5.31, "band_gap_eV": 0.73, "gap_is_direct": false, "least_direct_gap_eV": 0.84, "density_g_per_cm3": 2.89, "volume_Å3_per_atom": 21.19, "magnetic_order": "ferromagnetic", "kind_of_order_is_decided_in_this_method": false, "net_moment_μB_per_formula_unit": 1.0, "dimensions_of_bonding": 3, "is_polar": false, "nearest_neighbours_Å": {"Nb–F": 1.98, "Sr–F": 2.41}, "neighbours": {"Sr": "6 F at 2.41 Å [SrF₆ octahedron]", "Nb": "6 F at 1.98 Å [NbF₆ octahedron, angles 86 to 94°]", "F": "1 Nb at 1.98 Å and 1 Sr at 2.41 Å"}, "lowest_mixture_of_other_formulas": [{"formula": "SrNbF7", "space_group": "P2_1/m", "share_of_atoms": 0.675, "formation_energy_eV_per_atom": -3.729, "structure_is_by_analogy": true}, {"formula": "Nb2F5", "space_group": "Im-3m", "share_of_atoms": 0.175, "formation_energy_eV_per_atom": -3.022, "structure_is_from": "the Materials Project"}, {"formula": "SrF2", "space_group": "Fm-3m", "share_of_atoms": 0.15, "formation_energy_eV_per_atom": -4.24, "structure_is_from": "the Materials Project"}], "energy_above_that_mixture_meV_per_atom": 62}, "notes_on_the_results": {"notes": ["The lowest orders that were compared lie within 1 meV per magnetic atom of each other, so in this method the crystal would order only below about 10 K, if at all, unless other pairs of spins couple more strongly.", "The crystal's relaxation began in space group Fm-3m with 8 atoms in the primitive cell, and didn't keep that symmetry.", "Through its 6 F, Sr shares corners with 6 Nb. Through its 6 F, Nb shares corners with 6 Sr.", "Another structure of this formula, one from OQMD in space group Fm-3m, lies 3 meV per atom above the crystal, which counts as a tie, and has nearly the same volume.", "The magnetic order is undecided, since the lowest states are too close to rank with confidence.", "The gap depends on the order: in r²SCAN and on the same k-points, another state, with opposed spins and no net moment, has a gap that is 0.07 eV wider.", "The starting structure's symmetry leaves electrons in a partly filled degenerate level, so strains that split it were tried too, and led to this state.", "The band gap is indirect, from a point near k = (0.33, 0.33, 0.04) to Γ. Both edges of the gap belong to the majority spin. The least direct gap within one spin lies at the zone-boundary point k = (0, 0.5, 1). Here k is in the reciprocal axes of the conventional cell.", "Without a U, the gap in r²SCAN of a compound with moments on an open d shell can be several times too narrow."]}, "run_times": {"relaxation_and_ground_state": ["The learned potential PET-MAD, first guess at the structure, which DFT may not use (8 atoms): 16 s on 4 vCPUs (AMD EPYC).", "r²SCAN single point, 8 runs (spin-polarised): from 7 s (8 atoms, 5×5×5 k-mesh, light settings) to 48 s (16 atoms, 108 k-points, light settings) on 4 vCPUs, summing to 1.9 min.", "r²SCAN relaxation (8 atoms, 6×6×6 k-mesh, spin-polarised, 4 steps): 30 s on 4 vCPUs (Intel Xeon).", "r²SCAN single point, 9 runs: from 6 s (8 atoms, 6×6×6 k-mesh, light settings) to 18 s (16 atoms, 108 k-points, spin-polarised) on 4 vCPUs, summing to 91 s.", "r²SCAN single point, 5 runs (spin-polarised): from 7 s (16 atoms, 64 k-points, light settings) to 35 s (32 atoms, 72 k-points) on 16 vCPUs (AMD EPYC), summing to 83 s.", "r²SCAN relaxation, 3 runs (spin-polarised): from 8 s (8 atoms, 5×5×5 k-mesh, 8 steps) to 44 s (32 atoms, 36 k-points, 12 steps) on 16 vCPUs (AMD EPYC), summing to 63 s.", "r²SCAN single point with band energies (8 atoms, 6×6×6 k-mesh, bands at 102 k-points, spin-polarised): 10 s on 16 vCPUs (AMD EPYC).", "r²SCAN single point with band energies (8 atoms, 6×6×6 k-mesh, bands at 40 k-points, spin-polarised): 17 s on 4 vCPUs (AMD EPYC).", "Together these used 60 vCPU-minutes."]}}